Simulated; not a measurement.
{"formula": "Ni6SnSb", "space_group": "P4/mmm", "property": "relaxed structure and formation energy", "method": {"name": "r²SCAN", "program": "dft", "known_error": "On alloys and other crystals with few anions or none in our tests, it missed measured formation enthalpies by 0.05 eV per atom and volumes by 1.5% on average. Its competing phases and elements may have used any of our builds. Put on one zero, their energies agreed within 0.13 meV per atom in nine of ten, but about one magnetic run in fifty ended in another state."}, "notes": ["A learned potential took the relaxation's first steps, and DFT finished it. No distortion of lower symmetry was looked for, except any that an order of spins or orbitals brings, so the crystal may be unstable against one.", "The values with spin–orbit coupling rest on a further run, with no atom moved. All the others leave it out.", "The hull is built from a list of measured and predicted phases of these elements, in the same method. Most of those were relaxed by a learned potential and then loosely by DFT, which in a few left the potential's cell as it was.", "In our tests the cohesive energies of 22 transition metals missed by 0.4 eV per atom on average, and a compound carries its elements' errors in proportion.", "The states at the Fermi level are averaged over about 0.1 eV.", "A label such as Ni1 counts that element's sites, in the structure's order.", "The formation energy is relative to ferromagnetic fcc Ni, grey Sn and rhombohedral Sb.", "r²SCAN puts grey tin, the reference for Sn, about 0.1 eV per atom too far below white tin, the metal (against the real difference in Mehl et al., arXiv:2010.07168). So a metal's formation energy can be about 0.1 eV too high for each Sn atom, as our fit to measured intermetallics also finds, with a wide scatter. That changes its energy above the hull only where elemental Sn is a competing phase."], "structure": {"cell": {"a": 3.688, "c": 7.379}, "sites": [["Ni", "1a", 0, 0, 0], ["Ni", "1b", 0, 0, 0.5], ["Ni", "4i", 0, 0.5, 0.2517], ["Sn", "1c", 0.5, 0.5, 0], ["Sb", "1d", 0.5, 0.5, 0.5]], "relaxed_in": "r²SCAN", "before_relaxation": {"source": "a calculated one from the Open Quantum Materials Database", "space_group": "P4/mmm", "cell": {"a": 3.721, "c": 7.446}, "sites": [["Ni", "1a", 0, 0, 0], ["Ni", "1b", 0, 0, 0.5], ["Ni", "4i", 0, 0.5, 0.2518], ["Sn", "1c", 0.5, 0.5, 0], ["Sb", "1d", 0.5, 0.5, 0.5]]}}, "values": {"formation_energy_eV_per_atom": -0.118, "energy_above_hull_meV_per_atom": 13, "cohesive_energy_eV_per_atom": 4.33, "band_gap_eV": 0.0, "states_at_fermi_level_per_eV_per_atom": 0.45, "unenhanced_sommerfeld_coefficient_mJ_per_K2_per_mol_of_atoms": 1.05, "density_g_per_cm3": 9.81, "volume_Å3_per_atom": 12.54, "magnetic_order": "none", "formation_energy_with_spin_orbit_eV_per_atom": -0.116, "band_gap_with_spin_orbit_eV": 0.0, "states_at_fermi_level_with_spin_orbit_per_eV_per_atom": 0.45, "dimensions_of_bonding": 3, "is_polar": false, "nearest_neighbours_Å": {"Ni–Ni": 2.6, "Ni–Sb": 2.6, "Ni–Sn": 2.61}, "neighbours": {"Ni1": "4 Sn at 2.61 Å and 8 Ni at 2.62 Å [cuboctahedron]", "Ni2": "8 Ni at 2.60 Å and 4 Sb at 2.61 Å [cuboctahedron]", "Ni3": "8 Ni (2 at 2.60, 4 at 2.61 and 2 at 2.62 Å), 2 Sb at 2.60 Å and 2 Sn at 2.62 Å [cuboctahedron]", "Sn": "12 Ni (4 at 2.61 and 8 at 2.62 Å) [cuboctahedron]", "Sb": "12 Ni (8 at 2.60 and 4 at 2.61 Å) [cuboctahedron]"}, "shortest_distances_of_other_pairs_Å": {"Sn–Sn": 3.69, "Sb–Sb": 3.69, "Sn–Sb": 3.69}, "lowest_mixture_of_other_formulas": [{"formula": "Ni", "share_of_atoms": 0.438}, {"formula": "Ni3Sn2", "space_group": "Pnma", "share_of_atoms": 0.312, "formation_energy_eV_per_atom": -0.215, "structure_is_from": "the Materials Project"}, {"formula": "NiSb", "space_group": "P6_3/mmc", "share_of_atoms": 0.25, "formation_energy_eV_per_atom": -0.255, "structure_is_from": "the Materials Project"}], "energy_above_that_mixture_meV_per_atom": 13}, "notes_on_the_results": {"notes": ["Another structure of this formula, one from the Materials Project in space group Pmm2, lies 5 meV per atom above the crystal, which counts as a tie, and has nearly the same volume.", "The relaxed crystal is itself among the listed phases, one from OQMD.", "No lower state came from starting with parallel spins."]}, "run_times": {"relaxation_and_ground_state": ["The learned potential PET-OMat, first guess at the structure, which DFT may not use (8 atoms): 12 s on 4 vCPUs (AMD EPYC).", "r²SCAN single point, 5 runs (8 atoms): from 9 s (294 k-points, light settings) to 15 s (968 k-points) on 4 vCPUs (AMD EPYC), summing to 61 s.", "r²SCAN relaxation (8 atoms, 384 k-points, 6 steps): 14 s on 4 vCPUs (AMD EPYC).", "r²SCAN single point with band energies (8 atoms, 432 k-points, bands at 205 k-points): 21 s on 4 vCPUs (AMD EPYC).", "r²SCAN single point with density of states (8 atoms, 216 k-points, 1,728-point k-mesh for the density of states): 18 s on 4 vCPUs (AMD EPYC).", "r²SCAN+SOC single point with density of states (8 atoms, 216 k-points, 1,728-point k-mesh for the density of states): 19 s on 16 vCPUs (AMD EPYC).", "Together these used 13 vCPU-minutes."]}}